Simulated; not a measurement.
{"formula": "C3H12NNaO8P2", "space_group": "P-1", "property": "point defect", "of": {"defect": "H vacancy", "site": ["H", "2i", 0.2483, 0.0284, 0.5735]}, "method": {"name": "r²SCAN+rVV10 supercell at one k-point, searched from several starting structures in PBEsol, corrected for its size, and set against HSE06's band edges", "program": "VASP 6.6.1, with our DFT code for the band edges and the permittivity, and pydefect 0.10.1 for the correction"}, "notes": ["Only the nearest neighbours are listed, so longer bonds may be left out.", "The remaining notes are on the crystal's structure and ground state.", "The gap in r²SCAN+rVV10 is typically 20 to 30% too narrow, by our tests."], "caution": "Some of these results are doubtful; see the notes after them.", "structure": {"cell": {"a": 5.827, "b": 9.062, "c": 9.229, "alpha": 85.86, "beta": 77.03, "gamma": 87.71}, "sites": [["Na", "2i", 0.2012, 0.3996, 0.3808], ["C", "2i", 0.1155, 0.0143, 0.8091], ["C", "2i", 0.1696, 0.9446, 0.6597], ["C", "2i", 0.3363, 0.8088, 0.6459], ["P", "2i", 0.2363, 0.6614, 0.7929], ["P", "2i", 0.3518, 0.744, 0.457], ["O", "2i", 0.0177, 0.3701, 0.1955], ["O", "2i", 0.1587, 0.6387, 0.4594], ["O", "2i", 0.261, 0.7279, 0.942], ["O", "2i", 0.3567, 0.8772, 0.3472], ["O", "2i", 0.3603, 0.2997, 0.9727], ["O", "2i", 0.3962, 0.3389, 0.5783], ["O", "2i", 0.4133, 0.5331, 0.7595], ["O", "2i", 0.4305, 0.1597, 0.3411], ["N", "2i", 0.0133, 0.1656, 0.7876], ["H", "2i", -0.0154, 0.9519, 0.8908], ["H", "2i", 0.0045, 0.9144, 0.6333], ["H", "2i", 0.0432, 0.785, 0.113], ["H", "2i", 0.1352, 0.2316, 0.7167], ["H", "2i", 0.1321, 0.8414, 0.2604], ["H", "2i", 0.2483, 0.0284, 0.5735], ["H", "2i", 0.2291, 0.3285, 0.0559], ["H", "2i", 0.2725, 0.0255, 0.8525], ["H", "2i", 0.3809, 0.3856, 0.9002], ["H", "2i", 0.4251, 0.7161, 0.9705], ["H", "2i", 0.3958, 0.4235, 0.6462], ["H", "2i", 0.4124, 0.0509, 0.3424]], "relaxed_in": "r²SCAN+rVV10", "starting_structure": "a measured one from the Crystallography Open Database"}, "values": {"stable_charges": null, "transition_levels": null, "formation_energy_with_fermi_level_at_valence_band_top_eV": null, "formation_energy_with_fermi_level_in_mid_gap_eV": null}, "ground_state": {"method": "r²SCAN+rVV10", "program": "our DFT code", "energy_above_hull_meV_per_atom": 109, "magnetic_order": "none"}, "notes_on_the_results": {"notes": ["Charges from +3 to −1 were calculated, in a supercell of 108 atoms whose images lie 9.7 Å apart. There, at one mean-value k-point, away from Γ, VASP relaxed eleven defect structures with PBEsol, and then, with r²SCAN+rVV10, the best at each charge that the defect held. A relaxation stops, often at its first step in the second functional, once it is predicted to gain under 4 meV more in the first or 8 meV in the second, and that gain is counted. One that runs out of steps may have up to 50 meV left. The size correction (after Kumagai and Oba) uses a static permittivity of 4.3 to 5.6 by axis. Of two sites it is on the one that is lowest at a charge of +1, by 0.91 eV in PBEsol. Its other charges were started only there, and on another site its levels may differ. Of the twelve sites that H has, only three were calculated.", "The band edges are HSE06's, by our DFT code, 6.7 eV apart. Aligned by the mean electrostatic potential, HSE06's valence-band top lies 0.72 eV below r²SCAN+rVV10's, and its conduction-band bottom 0.44 eV above r²SCAN+rVV10's, whose gap is 5.52 eV with the supercell's settings. Unless it is said below, a deep level stays put while those edges move, so its depth changes by that edge's shift.", "The defect's levels aren't settled, since at a charge of +3 a run didn't finish or didn't settle.", "The study goes on without counting those runs of the defect, so none of the numbers below is settled. That leaves no calculated state at a charge of +3, though one there may be stable. It may lie far lower, so any formation energy below may be far too high, and any charge beyond those that were calculated is a guess. As the Fermi level rises through the gap, the defect's charge goes from +1 to 0, then −1. (+1/0) lies 2.26 eV above the valence-band top and 4.41 eV below the conduction-band bottom. (0/−1) lies 4.17 eV above the valence-band top and 2.51 eV below the conduction-band bottom.", "At a charge of +1, one C atom nearby moves 1.0 Å away from the site, and then has 1 H at 1.09 Å. At a charge of 0, with one unpaired electron and 67% of the atoms' spin on one C, its nearest C (at first 1.09 Å away) moves about 0.15 Å outwards. At a charge of −1, its nearest C (at first 1.09 Å away) moves about 0.05 Å outwards.", "Formation energy, not settled: 1.53 eV with the Fermi level in mid-gap (−0.73 eV at the valence-band top and −0.97 eV at the conduction-band bottom), with a chemical potential, counted from the element at 0 K, of −0.32 eV for H, in equilibrium with elemental C and solid CH₄ from the Materials Project. By these energies the crystal can't form from H₂, N₂ and O₂ at 1000 K and 1 bar (−0.71 eV for H, −1.03 eV for N and −1.10 eV for O), so, of the growths that its competing phases allow, the one that needs the least of those gases is taken, whether or not it is the best. Where the energy is below zero, the defect would form until it had moved the Fermi level. These energies put the crystal 109 meV per atom above its competing phases of other formulas, so it is taken as level with them, which narrows the chemical potentials' range or fixes them.", "At a charge of −1 the defect can capture a hole from the valence-band top, which frees 4.17 eV. Its luminescence isn't settled, since its levels aren't, so these numbers are only for information. The atoms then move, by 2.0 amu^½ Å in mass-weighted distance, and give 1.05 eV to phonons, so the emission peaks at 3.12 eV. Of that relaxation, 0.39 eV is the correction for the cell's size, mostly for the ions' polarisation beyond it. The motion and its forces are only those within the cell. By the forces that set off that motion, the phonons' mean energy is 116 meV, and so the Huang–Rhys factor is 9.1. That makes the band 0.82 eV wide at half its height in the cold, and 0.83 eV at 300 K. The two states' parabolas cross 2.3 eV up, which is the classical barrier to capture without light. Any error in HSE06's gap passes into these energies.", "At a charge of +3 at least one starting structure didn't settle, or rearranged the whole cell, and is left out. It didn't settle on every site, so a lower one may have been missed."], "on_the_method": {"known_error": "This sort of defect wasn't checked systematically, but donors' levels deeper than 0.1 eV were 0.4 eV from measured ones on average, and anion vacancies' 0.6 eV; formation energies were 0.5 eV off for Schottky and Frenkel pairs, nearly all in halides, and a like calculation of neutral oxygen vacancies was 0.8 eV off."}}, "run_times": {"this_property": ["Our DFT code, r²SCAN single point, 2 runs (54 atoms): 8 s (24 k-points) and 18 s (84 k-points) on 16 vCPUs (AMD EPYC).", "Our DFT code, r²SCAN single point with band energies, 2 runs (54 atoms, 24 k-points): 17 s (bands at 29 k-points) and 20 s (bands at 85 k-points) on 16 vCPUs (AMD EPYC).", "Our DFT code, HSE06 single point (54 atoms, 12 k-points): 1.9 min on 16 vCPUs (AMD EPYC).", "Our DFT code, r²SCAN single point with band energies (54 atoms, 40 k-points, bands at 4 k-points): 12 s on 16 vCPUs (AMD EPYC).", "Our DFT code, r²SCAN DFPT Γ-point phonons, permittivity and Born charges with their ground state (54 atoms, 24 k-points, further k-points of its own for the field's response): 2.5 min on 16 vCPUs (AMD EPYC).", "pydefect, finite-size charge corrections, 10 runs: 2 to 4 s each on 4 vCPUs, summing to 27 s.", "Its runs, timed or not, include those on the perfect crystal, and any on an element, but not those behind its hull of competing phases."]}}